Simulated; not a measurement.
{"formula": "Ca5Si2O8(CO3)", "space_group": "P2_1/c", "property": "point defect", "of": {"defect": "O vacancy", "site": ["O", "4e", 0.0337, 0.1523, 0.6162]}, "method": {"name": "DD-RSH-CAM supercell at one k-point, with the atoms held where r²SCAN left them after a search in PBEsol, and corrected for its size", "program": "VASP 6.6.1, with our DFT code for the band gap and the permittivities, and pydefect 0.10.1 for the correction", "known_error": "Seven anion vacancies' levels were 0.2 eV from measured ones on average."}, "notes": ["Only the nearest neighbours are listed, so longer bonds may be left out.", "In our tests on nine oxides of Zn, Cd or main-group metals, DD-RSH-CAM's gap was always wider than the measured one, by 0.7 eV on average. So this gap may be too wide, and levels may lie nearer one edge or both than is given.", "The remaining notes are on the crystal's structure and ground state.", "The gap in r²SCAN is typically 20 to 30% too narrow, by our tests."], "caution": "Some of these results are doubtful; see the notes after them.", "structure": {"cell": {"a": 14.145, "b": 6.687, "c": 10.456, "beta": 101.35}, "sites": [["Ca", "4e", 0.0445, 0.0608, 0.2602], ["Ca", "4e", 0.111, 0.7418, 0.0323], ["Ca", "4e", 0.3262, 0.0082, 0.1333], ["Ca", "4e", 0.3308, 0.0086, 0.5458], ["Ca", "4e", 0.4264, 0.6599, 0.3595], ["Si", "4e", 0.1044, 0.2497, 0.0266], ["Si", "4e", 0.4434, 0.223, 0.3666], ["C", "4e", 0.2196, 0.6994, 0.3114], ["O", "4e", 0.0305, 0.1617, 0.8991], ["O", "4e", 0.0337, 0.1523, 0.6162], ["O", "4e", 0.1288, 0.7181, 0.2924], ["O", "4e", 0.1653, 0.0686, 0.1095], ["O", "4e", 0.17, 0.0766, 0.4769], ["O", "4e", 0.2638, 0.6974, 0.2141], ["O", "4e", 0.2703, 0.688, 0.4289], ["O", "4e", 0.3887, 0.1667, 0.7349], ["O", "4e", 0.4031, 0.505, 0.8607], ["O", "4e", 0.418, 0.1641, 0.9948], ["O", "4e", 0.4406, 0.7415, 0.1265]], "relaxed_in": "r²SCAN", "starting_structure": "a measured one from the Crystallography Open Database"}, "values": {"host_band_gap_eV": 8.55, "stable_charges": [2, 0], "further_charges_may_be_stable": true, "transition_levels": [{"charges": "+2/0", "above_valence_band_eV": 5.01, "below_conduction_band_eV": 3.54}]}, "ground_state": {"method": "r²SCAN", "program": "our DFT code", "energy_above_hull_meV_per_atom": 0, "magnetic_order": "none"}, "notes_on_the_results": {"notes": ["Charges from +2 to 0 were calculated, in a supercell of 152 atoms whose images lie 12.4 Å apart. There, at one mean-value k-point, away from Γ, VASP relaxed about 14 defect structures with PBEsol, and then, with r²SCAN, the best at each charge that the defect held. A relaxation stops, often at its first step in the second functional, once it is predicted to gain under 4 meV more in the first or 8 meV in the second, and that gain is counted. One that runs out of steps may have up to 50 meV left. The size correction (after Kumagai and Oba) uses a static permittivity of 8.6 to 11.8 by axis. Of three sites it is on the one that is lowest at a charge of +2, by 0.05 and 0.83 eV in PBEsol. Its other charges were started only there, and on another site its levels may differ. Of the eleven sites that O has, only three were calculated.", "VASP then ran DD-RSH-CAM on three of the defect's structures and on the perfect cell, with the atoms held. Those are the states that were stable in r²SCAN or might become so, and the hybrid hasn't tested any other charge. The valence-band top is the perfect cell's highest level, moved by r²SCAN's step from its k-point to the true top, and the gap of 8.5 eV is DD-RSH-CAM's by our DFT code. DD-RSH-CAM's share of exact exchange falls from 100% at short range to 35% at long range, which is the inverse of the crystal's electronic permittivity, and is half way between at 0.3 Å.", "As the Fermi level rises through the gap, the defect's charge goes from +2 to 0. (+2/0) lies 5.01 eV above the valence-band top and 3.54 eV below the conduction-band bottom. It takes more than one electron at once, but there the charge +1 lies 0.04 eV higher, so near that a negative U isn't shown. No negative state was found to be stable in the gap.", "Counting from the valence-band top, the study from r²SCAN's energies, in HSE06's gap of 6.4 eV, has (+2/+1) at 3.27 eV; (+1/0) at 3.37 eV. That puts (+2/+1) 3.13 eV and (+1/0) 3.02 eV below HSE06's conduction-band bottom.", "At a charge of +2, one O atom nearby moves 1.5 Å towards the site, and then has 1 C at 1.32 Å and 1 Si at 1.78 Å. At a charge of 0, its nearest Si (at first 1.64 Å away) moves about 0.2 Å inwards.", "At a charge of +2, DD-RSH-CAM leaves a force of 0.8 eV/Å, net of any in the perfect cell, on an atom, so that state might gain up to some tenths of an eV by relaxing.", "No run was made at a negative charge, since the search stops where PBEsol shows no level of the defect's own for more electrons, so such a state isn't ruled out.", "At +2 the search also started with the cation that has lost its O bonded to another anion nearby. The sites were compared without such starts, which only the reported one had. Where that left a charge with several likely forms, r²SCAN relaxed each, and chose among them. A lower form that none of the starts leads to isn't ruled out."]}, "run_times": {"this_property": ["Our DFT code, r²SCAN DFPT permittivity and Born charges with their ground state (76 atoms, 12 k-points, further k-points of its own for the field's response): 2.7 min on 16 vCPUs (Intel Xeon).", "Our DFT code, RPA@r²SCAN dielectric matrix at one q-point with its ground state (76 atoms, 2 k-points, 4,045 empty bands, 100 eV screening cutoff): 6.7 min on 16 vCPUs (AMD EPYC).", "Our DFT code, DD-RSH-CAM single point (76 atoms, 9 k-points): 8.8 min on 32 vCPUs (Intel Xeon).", "Our DFT code, DD-RSH-CAM's screened stand-in single point with band energies (76 atoms, 9 k-points, bands at 1 k-point): 7.0 min on 32 vCPUs (Intel Xeon).", "Our DFT code, r²SCAN single point (76 atoms, 12 k-points): 11 s on 16 vCPUs (AMD EPYC).", "Our DFT code, HSE06 single point with band energies (76 atoms, 9 k-points, bands at 1 k-point): 6.3 min on 32 vCPUs (AMD EPYC).", "Our DFT code, r²SCAN single point with band energies (76 atoms, 30 k-points, bands at 4 k-points): 28 s on 16 vCPUs (AMD EPYC).", "Our DFT code, r²SCAN DFPT Γ-point phonons, permittivity and Born charges with their ground state (76 atoms, 12 k-points, further k-points of its own for the field's response): 6.1 min on 16 vCPUs (AMD EPYC).", "pydefect, finite-size charge corrections, 17 runs: 2 to 5 s each on 4 vCPUs, summing to 54 s.", "Its runs, timed or not, include those on the perfect crystal, and the semilocal search for the defect's structures."]}}